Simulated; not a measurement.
{"formula": "Y2IrPtC", "space_group": "P4/mmm", "property": "Mössbauer parameters", "of": {"nucleus": "193Ir"}, "method": {"name": "r²SCAN", "program": "dft", "known_error": "These runs use's own PAW data, which differ from the ground state's."}, "notes": ["Spin–orbit coupling is left out, which can move the gradients at and beside Ir and Pt. In our tests it moved some heavy elements' by next to nothing, and Bi's in Bi₂Se₃ by over half."], "values": {"sites": {"Ir": {"isomer_shift_mm_per_s": 1.57, "quadrupole_splitting_mm_per_s": -12.05, "Vzz_1e21_V_per_m2": -78.2, "asymmetry": 0, "Vzz_axis": "along c (towards a neighbouring C)"}}}, "structure": {"cell": {"a": 4.972, "c": 3.796}, "sites": [["Y", "2e", 0, 0.5, 0.5], ["Ir", "1a", 0, 0, 0], ["Pt", "1c", 0.5, 0.5, 0], ["C", "1b", 0, 0, 0.5]], "relaxed_in": "r²SCAN", "starting_structure": "a calculated one from the Alexandria database"}, "ground_state": {"method": "r²SCAN", "program": "dft", "energy_above_hull_meV_per_atom": 71, "magnetic_order": "none"}, "notes_on_the_results": {"notes": ["The parameters are for atoms at rest. Velocities are for the γ ray of 73 keV. The splitting has the sign of eQVzz, for the ground level's tabulated quadrupole moment Q of +751 mb (Stone, IAEA, INDC(NDS)-0833, 2021).", "By Löwdin's projections in the DFT code, Ir's d orbitals hold 7.77 electrons, and dxy + dx²−y² − (dxz + dyz)/2 − dz² is +0.65, with z along the axis of Vzz. These counts move charge from anions to cations, so they compare only between sites with like neighbours, and to about 0.03 electron. A positive imbalance makes Vzz more positive, but uneven p orbitals, which aren't counted, often outweigh it.", "The isomer shift is against Ir metal, from the density at the nucleus by a straight line that is fitted to the measured shifts of 7 sites. So few sites make the known error itself unsure, and five of them are complex ions, which we calculated in salts of our own choice."]}, "run_times": {"this_property": ["r²SCAN single point with electric field gradients (5 atoms, 4,312 k-points): 30 s on 4 vCPUs (Intel Xeon).", "r²SCAN single point with electric field gradients on a coarser k-mesh as a check (5 atoms, 1,944 k-points): 11 s on 4 vCPUs (Intel Xeon).", "r²SCAN single point (5 atoms, 882 k-points): 11 s on 4 vCPUs (AMD EPYC).", "Together these used 3.5 vCPU-minutes."]}}